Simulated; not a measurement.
{"material": "amorphous Ta₀.₆Ti₀.₄O₁.₆₇N₀.₄₂ on GaN", "family": "amorphous insulators on GaN and silicon carbide", "design": {"channel": "GaN", "host": "Ta", "guest": "Ti", "share": 0.4, "nitrogen": 0.2}, "what": "one periodic stack of partly crystallised Ta₀.₆Ti₀.₄O₁.₆₇N₀.₄₂ and GaN(0001), with two interfaces", "formula": "Ga120Ta21Ti14H18N137O64", "method": "Quenched from the melt with the learned potential PET-MAD, and partly relaxed in r²SCAN with the channel's inner planes held. The barriers use this stack's line-up, HSE06 edges for the channel, and dielectric-dependent PBE0 edges for the vibrating glass. The channel is two mirrored halves, whose backs are capped with hydrogen and face each other across a gap.", "check_against_measurements": {"summary": "Barriers for holes were compared with 18 photoemission values from three groups, mostly of simple oxides on GaN. A change of insulator within one group's values was 0.63 eV off, against 1.03 eV for predicting no change, but among the metal oxides alone it was hardly better than predicting no change. Barriers for electrons failed the same check (1.6 eV off, no better than no change), and oxynitrides, the interface's own dipole and the other properties are unchecked.", "properties": {"barrier for holes": {"bar": "missed, with an error in a change of 0.63 eV, where 0.5 was allowed and predicting no change gives 1.03", "least_change_taken_as_resolved": "0.65 eV"}}, "failed": {"barrier for electrons": "an error in a change of 1.63 eV, against a bar of 0.50 and 1.60 for predicting no change"}}, "known_limit": "Against 12 measured cases on GaN and SiC, ten of this method's conduction edges were within about 0.8 eV, as often high as low. MgO's was about 3 eV too low, and that of an oxide of Al and Ti 1.5 eV too high. So a change in the barrier for electrons between insulators was no better than predicting none.", "caveats": ["By our own rule, a cell is partly crystallised if its cations' strongest Bragg peak is over half a perfect crystal's. Glassy ones have 0.15 to 0.4 of it, and some lie between.", "The hybrid's gaps of these glasses can miss those of real films by about 2 eV either way. Silica's is 9.9 eV against a measured 8.9 (Afanas'ev and Stesmans, 2000), and MgO's barriers on GaN are 2.3 eV for holes and 0.1 for electrons, against a measured 1.2 and 2.8 (Supardan and colleagues, 2019)."], "against_photoemission": "This very pair wasn't compared. In the check's Ta₂O₅ on GaN, the insulator's conduction edge over the channel's valence edge is 0.78 eV above one group's measured value, and the barrier for holes is 0.44 eV above one group's measured value. Nitrogen moves the valence edge, and this design may miss by another amount.", "quench_ps": 13.8, "partly_crystallised": true, "strongest_bragg_peak_of_the_cations": 0.522, "barriers_ev": {"electrons": 0.689, "holes": 0.257}, "r2scan_gap_at_one_k_point_ev": 2.179, "largest_force_left_ev_angstrom": 0.084, "structure_from_learned_potential": {"lattice_angstrom": [[9.567, 5.524, 0.0], [-9.567, 5.524, 0.0], [0.0, 0.0, 45.634]], "sites_fractional": [["Ga", 0.9958, 0.502, 0.6158], ["Ga", 0.1688, 0.8331, 0.6129], ["Ga", 0.9976, 0.995, 0.614], ["Ga", 0.1649, 0.3331, 0.6113], ["Ga", 0.335, 0.6674, 0.6131], ["Ga", 0.3286, 0.1649, 0.6156], ["Ga", 0.491, 0.4938, 0.615], ["Ga", 0.6655, 0.8329, 0.6134], ["Ga", 0.5006, 0.0007, 0.6143], ["Ga", 0.6614, 0.3308, 0.6149], ["Ga", 0.8254, 0.66, 0.6143], ["Ga", 0.8379, 0.1664, 0.6173], ["N", 0.1645, 0.6637, 0.6007], ["N", 0.3345, 0.0026, 0.6001], ["N", 0.1614, 0.1622, 0.5999], ["N", 0.3331, 0.5014, 0.5995], ["N", 0.5019, 0.8356, 0.5997], ["N", 0.4946, 0.3297, 0.6007], ["N", 0.6596, 0.6613, 0.6008], ["N", 0.8342, 0.0008, 0.6007], ["N", 0.6706, 0.168, 0.6025], ["N", 0.8279, 0.4964, 0.6007], ["N", 0.9959, 0.8255, 0.6007], ["N", 0.9972, 0.3363, 0.6015], ["Ga", 0.166, 0.6657, 0.5578], ["Ga", 0.334, 0.0011, 0.5577], ["Ga", 0.1663, 0.1654, 0.5575], ["Ga", 0.3343, 0.5008, 0.5572], ["Ga", 0.5006, 0.834, 0.5574], ["Ga", 0.4991, 0.3327, 0.5581], ["Ga", 0.6655, 0.6656, 0.558], ["Ga", 0.8339, 0.0009, 0.558], ["Ga", 0.6678, 0.167, 0.5588], ["Ga", 0.8327, 0.4995, 0.558], ["Ga", 0.9992, 0.8321, 0.5578], ["Ga", 0.9987, 0.3337, 0.5583], ["N", 0.0, 0.5, 0.5439], ["N", 0.1667, 0.8333, 0.5439], ["N", 0.0, 0.0, 0.5439], ["N", 0.1667, 0.3333, 0.5439], ["N", 0.3333, 0.6667, 0.5439], ["N", 0.3333, 0.1667, 0.5439], ["N", 0.5, 0.5, 0.5439], ["N", 0.6667, 0.8333, 0.5439], ["N", 0.5, 0.0, 0.5439], ["N", 0.6667, 0.3333, 0.5439], ["N", 0.8333, 0.6667, 0.5439], ["N", 0.8333, 0.1667, 0.5439], ["Ga", 0.0, 0.5, 0.501], ["Ga", 0.1667, 0.8333, 0.501], ["Ga", 0.0, 0.0, 0.501], ["Ga", 0.1667, 0.3333, 0.501], ["Ga", 0.3333, 0.6667, 0.501], ["Ga", 0.3333, 0.1667, 0.501], ["Ga", 0.5, 0.5, 0.501], ["Ga", 0.6667, 0.8333, 0.501], ["Ga", 0.5, 0.0, 0.501], ["Ga", 0.6667, 0.3333, 0.501], ["Ga", 0.8333, 0.6667, 0.501], ["Ga", 0.8333, 0.1667, 0.501], ["N", 0.1667, 0.6667, 0.487], ["N", 0.3333, 1.0, 0.487], ["N", 0.1667, 0.1667, 0.487], ["N", 0.3333, 0.5, 0.487], ["N", 0.5, 0.8333, 0.487], ["N", 0.5, 0.3333, 0.487], ["N", 0.6667, 0.6667, 0.487], ["N", 0.8333, 1.0, 0.487], ["N", 0.6667, 0.1667, 0.487], ["N", 0.8333, 0.5, 0.487], ["N", 0.0, 0.8333, 0.487], ["N", 1.0, 0.3333, 0.487], ["Ga", 0.1667, 0.6667, 0.4441], ["Ga", 0.3333, 1.0, 0.4441], ["Ga", 0.1667, 0.1667, 0.4441], ["Ga", 0.3333, 0.5, 0.4441], ["Ga", 0.5, 0.8333, 0.4441], ["Ga", 0.5, 0.3333, 0.4441], ["Ga", 0.6667, 0.6667, 0.4441], ["Ga", 0.8333, 1.0, 0.4441], ["Ga", 0.6667, 0.1667, 0.4441], ["Ga", 0.8333, 0.5, 0.4441], ["Ga", 0.0, 0.8333, 0.4441], ["Ga", 1.0, 0.3333, 0.4441], ["N", 0.0, 0.5, 0.4301], ["N", 0.1667, 0.8333, 0.4301], ["N", 0.0, 0.0, 0.4301], ["N", 0.1667, 0.3333, 0.4301], ["N", 0.3333, 0.6667, 0.4301], ["N", 0.3333, 0.1667, 0.4301], ["N", 0.5, 0.5, 0.4301], ["N", 0.6667, 0.8333, 0.4301], ["N", 0.5, 0.0, 0.4301], ["N", 0.6667, 0.3333, 0.4301], ["N", 0.8333, 0.6667, 0.4301], ["N", 0.8333, 0.1667, 0.4301], ["Ga", 0.0, 0.5, 0.3872], ["Ga", 0.1667, 0.8333, 0.3872], ["Ga", 0.0, 0.0, 0.3872], ["Ga", 0.1667, 0.3333, 0.3872], ["Ga", 0.3333, 0.6667, 0.3872], ["Ga", 0.3333, 0.1667, 0.3872], ["Ga", 0.5, 0.5, 0.3872], ["Ga", 0.6667, 0.8333, 0.3872], ["Ga", 0.5, 0.0, 0.3872], ["Ga", 0.6667, 0.3333, 0.3872], ["Ga", 0.8333, 0.6667, 0.3872], ["Ga", 0.8333, 0.1667, 0.3872], ["N", 0.1667, 0.6667, 0.3732], ["N", 0.3333, 1.0, 0.3732], ["N", 0.1667, 0.1667, 0.3732], ["N", 0.3333, 0.5, 0.3732], ["N", 0.5, 0.8333, 0.3732], ["N", 0.5, 0.3333, 0.3732], ["N", 0.6667, 0.6667, 0.3732], ["N", 0.8333, 1.0, 0.3732], ["N", 0.6667, 0.1667, 0.3732], ["N", 0.8333, 0.5, 0.3732], ["N", 0.0, 0.8333, 0.3732], ["N", 1.0, 0.3333, 0.3732], ["H", 0.3333, 1.0, 0.3508], ["H", 0.1667, 0.1667, 0.3508], ["H", 0.3333, 0.5, 0.3508], ["H", 0.5, 0.8333, 0.3508], ["H", 0.6667, 0.6667, 0.3508], ["H", 0.6667, 0.1667, 0.3508], ["H", 0.8333, 0.5, 0.3508], ["H", 0.0, 0.8333, 0.3508], ["H", 1.0, 0.3333, 0.3508], ["Ga", 0.0021, 0.5043, 0.0002], ["Ga", 0.1633, 0.8352, 0.9981], ["Ga", 0.0026, 0.0068, 0.9999], ["Ga", 0.1702, 0.3388, 0.9998], ["Ga", 0.334, 0.676, 0.998], ["Ga", 0.3311, 0.1682, 0.0018], ["Ga", 0.5009, 0.5032, 0.0002], ["Ga", 0.6652, 0.8365, 0.0023], ["Ga", 0.4984, 0.0037, 0.002], ["Ga", 0.6655, 0.3378, 0.0019], ["Ga", 0.8344, 0.6731, 0.9991], ["Ga", 0.8348, 0.1743, 0.003], ["N", 0.1656, 0.6704, 0.0134], ["N", 0.3288, 0.9998, 0.0148], ["N", 0.1654, 0.1722, 0.0154], ["N", 0.3368, 0.5096, 0.013], ["N", 0.4995, 0.837, 0.0148], ["N", 0.4998, 0.3362, 0.0147], ["N", 0.6667, 0.6692, 0.014], ["N", 0.8343, 0.0058, 0.0146], ["N", 0.6665, 0.1718, 0.0147], ["N", 0.8344, 0.5047, 0.0139], ["N", 0.9991, 0.8378, 0.0139], ["N", 0.0037, 0.3391, 0.0142], ["Ga", 0.1671, 0.6677, 0.0563], ["Ga", 0.3317, 0.9992, 0.0571], ["Ga", 0.166, 0.1673, 0.0573], ["Ga", 0.334, 0.5019, 0.0563], ["Ga", 0.4992, 0.833, 0.0572], ["Ga", 0.4997, 0.3336, 0.0574], ["Ga", 0.667, 0.6666, 0.0569], ["Ga", 0.8343, 0.0006, 0.0573], ["Ga", 0.6663, 0.167, 0.0576], ["Ga", 0.8342, 0.5012, 0.0568], ["Ga", 0.0004, 0.834, 0.0565], ["Ga", 0.0016, 0.3347, 0.0571], ["N", 0.0, 0.5, 0.0709], ["N", 0.1667, 0.8333, 0.0709], ["N", 0.0, 0.0, 0.0709], ["N", 0.1667, 0.3333, 0.0709], ["N", 0.3333, 0.6667, 0.0709], ["N", 0.3333, 0.1667, 0.0709], ["N", 0.5, 0.5, 0.0709], ["N", 0.6667, 0.8333, 0.0709], ["N", 0.5, 0.0, 0.0709], ["N", 0.6667, 0.3333, 0.0709], ["N", 0.8333, 0.6667, 0.0709], ["N", 0.8333, 0.1667, 0.0709], ["Ga", 0.0, 0.5, 0.1138], ["Ga", 0.1667, 0.8333, 0.1138], ["Ga", 0.0, 0.0, 0.1138], ["Ga", 0.1667, 0.3333, 0.1138], ["Ga", 0.3333, 0.6667, 0.1138], ["Ga", 0.3333, 0.1667, 0.1138], ["Ga", 0.5, 0.5, 0.1138], ["Ga", 0.6667, 0.8333, 0.1138], ["Ga", 0.5, 0.0, 0.1138], ["Ga", 0.6667, 0.3333, 0.1138], ["Ga", 0.8333, 0.6667, 0.1138], ["Ga", 0.8333, 0.1667, 0.1138], ["N", 0.1667, 0.6667, 0.1279], ["N", 0.3333, 1.0, 0.1279], ["N", 0.1667, 0.1667, 0.1279], ["N", 0.3333, 0.5, 0.1279], ["N", 0.5, 0.8333, 0.1279], ["N", 0.5, 0.3333, 0.1279], ["N", 0.6667, 0.6667, 0.1279], ["N", 0.8333, 1.0, 0.1279], ["N", 0.6667, 0.1667, 0.1279], ["N", 0.8333, 0.5, 0.1279], ["N", 0.0, 0.8333, 0.1279], ["N", 1.0, 0.3333, 0.1279], ["Ga", 0.1667, 0.6667, 0.1707], ["Ga", 0.3333, 1.0, 0.1707], ["Ga", 0.1667, 0.1667, 0.1707], ["Ga", 0.3333, 0.5, 0.1707], ["Ga", 0.5, 0.8333, 0.1707], ["Ga", 0.5, 0.3333, 0.1707], ["Ga", 0.6667, 0.6667, 0.1707], ["Ga", 0.8333, 1.0, 0.1707], ["Ga", 0.6667, 0.1667, 0.1707], ["Ga", 0.8333, 0.5, 0.1707], ["Ga", 0.0, 0.8333, 0.1707], ["Ga", 1.0, 0.3333, 0.1707], ["N", 0.0, 0.5, 0.1848], ["N", 0.1667, 0.8333, 0.1848], ["N", 0.0, 0.0, 0.1848], ["N", 0.1667, 0.3333, 0.1848], ["N", 0.3333, 0.6667, 0.1848], ["N", 0.3333, 0.1667, 0.1848], ["N", 0.5, 0.5, 0.1848], ["N", 0.6667, 0.8333, 0.1848], ["N", 0.5, 0.0, 0.1848], ["N", 0.6667, 0.3333, 0.1848], ["N", 0.8333, 0.6667, 0.1848], ["N", 0.8333, 0.1667, 0.1848], ["Ga", 0.0, 0.5, 0.2277], ["Ga", 0.1667, 0.8333, 0.2277], ["Ga", 0.0, 0.0, 0.2277], ["Ga", 0.1667, 0.3333, 0.2277], ["Ga", 0.3333, 0.6667, 0.2277], ["Ga", 0.3333, 0.1667, 0.2277], ["Ga", 0.5, 0.5, 0.2277], ["Ga", 0.6667, 0.8333, 0.2277], ["Ga", 0.5, 0.0, 0.2277], ["Ga", 0.6667, 0.3333, 0.2277], ["Ga", 0.8333, 0.6667, 0.2277], ["Ga", 0.8333, 0.1667, 0.2277], ["N", 0.1667, 0.6667, 0.2417], ["N", 0.3333, 1.0, 0.2417], ["N", 0.1667, 0.1667, 0.2417], ["N", 0.3333, 0.5, 0.2417], ["N", 0.5, 0.8333, 0.2417], ["N", 0.5, 0.3333, 0.2417], ["N", 0.6667, 0.6667, 0.2417], ["N", 0.8333, 1.0, 0.2417], ["N", 0.6667, 0.1667, 0.2417], ["N", 0.8333, 0.5, 0.2417], ["N", 0.0, 0.8333, 0.2417], ["N", 1.0, 0.3333, 0.2417], ["H", 0.3333, 1.0, 0.264], ["H", 0.1667, 0.1667, 0.264], ["H", 0.3333, 0.5, 0.264], ["H", 0.5, 0.8333, 0.264], ["H", 0.6667, 0.6667, 0.264], ["H", 0.6667, 0.1667, 0.264], ["H", 0.8333, 0.5, 0.264], ["H", 0.0, 0.8333, 0.264], ["H", 1.0, 0.3333, 0.264], ["Ti", 0.3861, 0.1573, 0.891], ["O", 0.6284, 0.3809, 0.751], ["O", 0.6609, 0.6148, 0.904], ["O", 0.4682, 0.4618, 0.6568], ["Ta", 0.7857, 0.3594, 0.7403], ["Ti", 0.5362, 0.3668, 0.8194], ["N", 0.6749, 0.9898, 0.8512], ["O", 0.6801, 0.348, 0.9594], ["Ti", 0.043, 0.3942, 0.8332], ["N", 0.2906, 0.1575, 0.6563], ["O", 0.1243, 0.7461, 0.8838], ["N", 0.3676, 0.8481, 0.8387], ["O", 0.2279, 0.258, 0.7552], ["O", 0.1757, 0.6602, 0.6937], ["Ta", 0.6424, 0.0519, 0.888], ["O", 0.2117, 0.1767, 0.9109], ["O", 0.9145, 0.1298, 0.7458], ["O", 0.1452, 0.3505, 0.8017], ["O", 0.2016, 0.8545, 0.6531], ["Ta", 0.8286, 0.3562, 0.9378], ["O", 0.3374, 0.7287, 0.9594], ["O", 0.4056, 0.6326, 0.807], ["N", 0.1046, 0.5868, 0.8086], ["N", 0.8263, 0.6609, 0.9573], ["Ti", 0.4123, 0.0025, 0.8117], ["N", 0.515, 0.9443, 0.7879], ["N", 0.9913, 0.506, 0.7282], ["Ta", 0.9809, 0.6088, 0.6916], ["O", 0.7782, 0.6372, 0.6557], ["Ta", 0.6331, 0.4833, 0.6781], ["Ti", 0.369, 0.8814, 0.9392], ["O", 0.5123, 0.4817, 0.9591], ["O", 0.8004, 0.2486, 0.7077], ["O", 0.5252, 0.6902, 0.8575], ["N", 0.0152, 0.0213, 0.7977], ["N", 0.4325, 0.381, 0.7893], ["Ta", 0.4306, 0.2973, 0.7504], ["O", 0.2229, 0.7759, 0.7542], ["O", 0.2065, 0.5206, 0.7563], ["O", 0.5306, 0.1376, 0.8784], ["O", 0.8792, 0.1713, 0.6568], ["O", 0.8897, 0.4179, 0.8383], ["O", 0.7869, 0.0058, 0.9064], ["Ta", 0.9129, 0.1746, 0.697], ["Ta", 0.3255, 0.3327, 0.9368], ["O", 0.6593, 0.6736, 0.7006], ["O", 0.2313, 0.0409, 0.8629], ["Ta", 0.1799, 0.6978, 0.846], ["O", 0.3577, 0.5614, 0.7036], ["O", 0.511, 0.1912, 0.8187], ["O", 0.2052, 0.3657, 0.9601], ["O", 0.8582, 0.9784, 0.6995], ["O", 0.4541, 0.364, 0.7082], ["O", 0.2429, 0.9557, 0.7964], ["Ta", 0.1664, 0.9897, 0.6789], ["O", 0.9996, 0.8581, 0.9105], ["Ti", 0.9872, 0.7115, 0.9332], ["Ti", 0.0563, 0.8683, 0.7988], ["Ti", 0.8201, 0.8326, 0.6765], ["N", 0.0257, 0.7589, 0.8345], ["Ti", 0.3337, 0.4885, 0.7831], ["O", 0.9899, 0.4821, 0.959], ["O", 0.841, 0.5106, 0.9163], ["O", 0.9668, 0.5271, 0.6552], ["O", 0.6408, 0.3521, 0.6549], ["O", 0.9949, 0.9488, 0.654], ["O", 0.8335, 0.183, 0.9604], ["O", 0.7772, 0.2339, 0.9058], ["N", 0.1054, 0.3216, 0.7021], ["Ti", 0.6758, 0.5208, 0.9362], ["Ta", 0.2778, 0.3049, 0.6804], ["O", 0.4965, 0.9067, 0.9082], ["Ti", 0.1746, 0.503, 0.7151], ["Ta", 0.3735, 0.9312, 0.7384], ["Ta", 0.3595, 0.84, 0.6757], ["O", 0.6793, 0.8632, 0.9622], ["O", 0.9251, 0.9309, 0.8566], ["Ta", 0.7119, 0.0156, 0.7717], ["O", 0.4945, 0.9912, 0.6545], ["N", 0.4568, 0.8439, 0.7142], ["Ta", 0.8598, 0.0308, 0.8327], ["O", 0.4638, 0.3911, 0.8546], ["O", 0.3545, 0.4838, 0.906], ["O", 0.9937, 0.7866, 0.6949], ["N", 0.3027, 0.1747, 0.9618], ["O", 0.1948, 0.3459, 0.6504], ["N", 0.712, 0.8854, 0.8041], ["N", 0.1465, 0.8336, 0.9557], ["Ti", 0.0843, 0.6006, 0.7669], ["O", 0.8696, 0.1555, 0.7981], ["O", 0.1716, 0.128, 0.704], ["Ti", 0.1679, 0.0287, 0.9399], ["Ta", 0.5304, 0.7058, 0.7225], ["O", 0.9759, 0.7049, 0.7783], ["Ta", 0.536, 0.8192, 0.824], ["Ti", 0.8936, 0.5477, 0.8126], ["O", 0.4059, 0.1192, 0.7527], ["Ta", 0.0617, 0.8822, 0.8697], ["O", 0.4766, 0.5858, 0.754], ["O", 0.7742, 0.4845, 0.7054], ["O", 0.6674, 0.8707, 0.7445], ["O", 0.7155, 0.513, 0.8181], ["O", 0.4872, 0.3346, 0.9114], ["O", 0.9741, 0.2144, 0.849], ["Ta", 0.8298, 0.0143, 0.9452], ["O", 0.3576, 0.7005, 0.6524], ["O", 0.4871, 0.0147, 0.9622], ["N", 0.9962, 0.0178, 0.9579], ["O", 0.3192, 0.0143, 0.9163], ["Ta", 0.5001, 0.5404, 0.8804], ["N", 0.2934, 0.953, 0.7046], ["O", 0.1649, 0.5251, 0.8592], ["Ta", 0.053, 0.1814, 0.7759], ["O", 0.8785, 0.4404, 0.7776], ["O", 0.6955, 0.1737, 0.757], ["O", 0.7008, 0.841, 0.6529]]}, "structure_after_r2scan": {"lattice_angstrom": [[9.567, 5.524, 0.0], [-9.567, 5.524, 0.0], [0.0, 0.0, 45.634]], "sites_fractional": [["Ga", 0.9961, 0.5016, 0.6159], ["Ga", 0.1687, 0.8327, 0.6134], ["Ga", 0.9982, 0.9946, 0.6144], ["Ga", 0.1652, 0.3317, 0.6116], ["Ga", 0.3348, 0.6664, 0.613], ["Ga", 0.3304, 0.1657, 0.6162], ["Ga", 0.4924, 0.4939, 0.615], ["Ga", 0.6668, 0.8318, 0.6134], ["Ga", 0.5005, 0.999, 0.6147], ["Ga", 0.6618, 0.33, 0.6146], ["Ga", 0.8252, 0.6584, 0.6147], ["Ga", 0.8382, 0.1655, 0.6174], ["N", 0.1648, 0.6639, 0.6007], ["N", 0.335, 0.002, 0.6004], ["N", 0.1623, 0.1615, 0.6001], ["N", 0.3332, 0.5001, 0.5996], ["N", 0.5027, 0.8345, 0.5998], ["N", 0.4956, 0.3299, 0.6005], ["N", 0.6605, 0.6604, 0.6006], ["N", 0.8352, 0.0005, 0.6007], ["N", 0.6705, 0.1664, 0.6026], ["N", 0.8284, 0.4957, 0.6006], ["N", 0.9956, 0.8249, 0.601], ["N", 0.9979, 0.3356, 0.6016], ["Ga", 0.166, 0.6659, 0.558], ["Ga", 0.3341, 0.0012, 0.558], ["Ga", 0.1664, 0.1653, 0.5578], ["Ga", 0.3343, 0.5006, 0.5574], ["Ga", 0.5007, 0.834, 0.5576], ["Ga", 0.499, 0.3327, 0.5581], ["Ga", 0.6656, 0.6654, 0.558], ["Ga", 0.8341, 0.0009, 0.5582], ["Ga", 0.6677, 0.1667, 0.5589], ["Ga", 0.8327, 0.4996, 0.558], ["Ga", 0.9992, 0.832, 0.5581], ["Ga", 0.9988, 0.3337, 0.5585], ["N", 0.0, 0.5, 0.5439], ["N", 0.1667, 0.8333, 0.5439], ["N", 0.0, 0.0, 0.5439], ["N", 0.1667, 0.3333, 0.5439], ["N", 0.3333, 0.6667, 0.5439], ["N", 0.3333, 0.1667, 0.5439], ["N", 0.5, 0.5, 0.5439], ["N", 0.6667, 0.8333, 0.5439], ["N", 0.5, 0.0, 0.5439], ["N", 0.6667, 0.3333, 0.5439], ["N", 0.8333, 0.6667, 0.5439], ["N", 0.8333, 0.1667, 0.5439], ["Ga", 0.0, 0.5, 0.501], ["Ga", 0.1667, 0.8333, 0.501], ["Ga", 0.0, 0.0, 0.501], ["Ga", 0.1667, 0.3333, 0.501], ["Ga", 0.3333, 0.6667, 0.501], ["Ga", 0.3333, 0.1667, 0.501], ["Ga", 0.5, 0.5, 0.501], ["Ga", 0.6667, 0.8333, 0.501], ["Ga", 0.5, 0.0, 0.501], ["Ga", 0.6667, 0.3333, 0.501], ["Ga", 0.8333, 0.6667, 0.501], ["Ga", 0.8333, 0.1667, 0.501], ["N", 0.1667, 0.6667, 0.487], ["N", 0.3333, 1.0, 0.487], ["N", 0.1667, 0.1667, 0.487], ["N", 0.3333, 0.5, 0.487], ["N", 0.5, 0.8333, 0.487], ["N", 0.5, 0.3333, 0.487], ["N", 0.6667, 0.6667, 0.487], ["N", 0.8333, 1.0, 0.487], ["N", 0.6667, 0.1667, 0.487], ["N", 0.8333, 0.5, 0.487], ["N", 0.0, 0.8333, 0.487], ["N", 1.0, 0.3333, 0.487], ["Ga", 0.1667, 0.6667, 0.4441], ["Ga", 0.3333, 1.0, 0.4441], ["Ga", 0.1667, 0.1667, 0.4441], ["Ga", 0.3333, 0.5, 0.4441], ["Ga", 0.5, 0.8333, 0.4441], ["Ga", 0.5, 0.3333, 0.4441], ["Ga", 0.6667, 0.6667, 0.4441], ["Ga", 0.8333, 1.0, 0.4441], ["Ga", 0.6667, 0.1667, 0.4441], ["Ga", 0.8333, 0.5, 0.4441], ["Ga", 0.0, 0.8333, 0.4441], ["Ga", 1.0, 0.3333, 0.4441], ["N", 0.0, 0.5, 0.4301], ["N", 0.1667, 0.8333, 0.4301], ["N", 0.0, 0.0, 0.4301], ["N", 0.1667, 0.3333, 0.4301], ["N", 0.3333, 0.6667, 0.4301], ["N", 0.3333, 0.1667, 0.4301], ["N", 0.5, 0.5, 0.4301], ["N", 0.6667, 0.8333, 0.4301], ["N", 0.5, 0.0, 0.4301], ["N", 0.6667, 0.3333, 0.4301], ["N", 0.8333, 0.6667, 0.4301], ["N", 0.8333, 0.1667, 0.4301], ["Ga", 0.0, 0.5, 0.3872], ["Ga", 0.1667, 0.8333, 0.3872], ["Ga", 0.0, 0.0, 0.3872], ["Ga", 0.1667, 0.3333, 0.3872], ["Ga", 0.3333, 0.6667, 0.3872], ["Ga", 0.3333, 0.1667, 0.3872], ["Ga", 0.5, 0.5, 0.3872], ["Ga", 0.6667, 0.8333, 0.3872], ["Ga", 0.5, 0.0, 0.3872], ["Ga", 0.6667, 0.3333, 0.3872], ["Ga", 0.8333, 0.6667, 0.3872], ["Ga", 0.8333, 0.1667, 0.3872], ["N", 0.1667, 0.6667, 0.3732], ["N", 0.3333, 1.0, 0.3732], ["N", 0.1667, 0.1667, 0.3732], ["N", 0.3333, 0.5, 0.3732], ["N", 0.5, 0.8333, 0.3732], ["N", 0.5, 0.3333, 0.3732], ["N", 0.6667, 0.6667, 0.3732], ["N", 0.8333, 1.0, 0.3732], ["N", 0.6667, 0.1667, 0.3732], ["N", 0.8333, 0.5, 0.3732], ["N", 0.0, 0.8333, 0.3732], ["N", 1.0, 0.3333, 0.3732], ["H", 0.3333, 1.0, 0.3508], ["H", 0.1667, 0.1667, 0.3508], ["H", 0.3333, 0.5, 0.3508], ["H", 0.5, 0.8333, 0.3508], ["H", 0.6667, 0.6667, 0.3508], ["H", 0.6667, 0.1667, 0.3508], ["H", 0.8333, 0.5, 0.3508], ["H", 0.0, 0.8333, 0.3508], ["H", 1.0, 0.3333, 0.3508], ["Ga", 0.0034, 0.5017, 0.9999], ["Ga", 0.1653, 0.8326, 0.9981], ["Ga", 0.0048, 0.0045, 0.0], ["Ga", 0.172, 0.3366, 0.9996], ["Ga", 0.3354, 0.6734, 0.9979], ["Ga", 0.3323, 0.1657, 0.0016], ["Ga", 0.5024, 0.5003, 0.9997], ["Ga", 0.6661, 0.8339, 0.0022], ["Ga", 0.4997, 0.0013, 0.0018], ["Ga", 0.6675, 0.3352, 0.0016], ["Ga", 0.8364, 0.6706, 0.9988], ["Ga", 0.8364, 0.1717, 0.0028], ["N", 0.1672, 0.6678, 0.0134], ["N", 0.3307, 0.9978, 0.0147], ["N", 0.1674, 0.1706, 0.0154], ["N", 0.3388, 0.5074, 0.0129], ["N", 0.5009, 0.8351, 0.0148], ["N", 0.5017, 0.3341, 0.0145], ["N", 0.6682, 0.6668, 0.0137], ["N", 0.8356, 0.0034, 0.0146], ["N", 0.6681, 0.1695, 0.0146], ["N", 0.836, 0.5022, 0.0138], ["N", 0.0009, 0.8352, 0.0139], ["N", 0.0055, 0.337, 0.0141], ["Ga", 0.1671, 0.6674, 0.0563], ["Ga", 0.3319, 0.999, 0.057], ["Ga", 0.1663, 0.1672, 0.0573], ["Ga", 0.3343, 0.5017, 0.0561], ["Ga", 0.4993, 0.8329, 0.0571], ["Ga", 0.5, 0.3334, 0.0572], ["Ga", 0.6671, 0.6662, 0.0567], ["Ga", 0.8343, 0.0004, 0.0572], ["Ga", 0.6664, 0.1669, 0.0574], ["Ga", 0.8343, 0.501, 0.0567], ["Ga", 0.0005, 0.8335, 0.0564], ["Ga", 0.0018, 0.3346, 0.057], ["N", 0.0, 0.5, 0.0709], ["N", 0.1667, 0.8333, 0.0709], ["N", 0.0, 0.0, 0.0709], ["N", 0.1667, 0.3333, 0.0709], ["N", 0.3333, 0.6667, 0.0709], ["N", 0.3333, 0.1667, 0.0709], ["N", 0.5, 0.5, 0.0709], ["N", 0.6667, 0.8333, 0.0709], ["N", 0.5, 0.0, 0.0709], ["N", 0.6667, 0.3333, 0.0709], ["N", 0.8333, 0.6667, 0.0709], ["N", 0.8333, 0.1667, 0.0709], ["Ga", 0.0, 0.5, 0.1138], ["Ga", 0.1667, 0.8333, 0.1138], ["Ga", 0.0, 0.0, 0.1138], ["Ga", 0.1667, 0.3333, 0.1138], ["Ga", 0.3333, 0.6667, 0.1138], ["Ga", 0.3333, 0.1667, 0.1138], ["Ga", 0.5, 0.5, 0.1138], ["Ga", 0.6667, 0.8333, 0.1138], ["Ga", 0.5, 0.0, 0.1138], ["Ga", 0.6667, 0.3333, 0.1138], ["Ga", 0.8333, 0.6667, 0.1138], ["Ga", 0.8333, 0.1667, 0.1138], ["N", 0.1667, 0.6667, 0.1279], ["N", 0.3333, 1.0, 0.1279], ["N", 0.1667, 0.1667, 0.1279], ["N", 0.3333, 0.5, 0.1279], ["N", 0.5, 0.8333, 0.1279], ["N", 0.5, 0.3333, 0.1279], ["N", 0.6667, 0.6667, 0.1279], ["N", 0.8333, 1.0, 0.1279], ["N", 0.6667, 0.1667, 0.1279], ["N", 0.8333, 0.5, 0.1279], ["N", 0.0, 0.8333, 0.1279], ["N", 1.0, 0.3333, 0.1279], ["Ga", 0.1667, 0.6667, 0.1707], ["Ga", 0.3333, 1.0, 0.1707], ["Ga", 0.1667, 0.1667, 0.1707], ["Ga", 0.3333, 0.5, 0.1707], ["Ga", 0.5, 0.8333, 0.1707], ["Ga", 0.5, 0.3333, 0.1707], ["Ga", 0.6667, 0.6667, 0.1707], ["Ga", 0.8333, 1.0, 0.1707], ["Ga", 0.6667, 0.1667, 0.1707], ["Ga", 0.8333, 0.5, 0.1707], ["Ga", 0.0, 0.8333, 0.1707], ["Ga", 1.0, 0.3333, 0.1707], ["N", 0.0, 0.5, 0.1848], ["N", 0.1667, 0.8333, 0.1848], ["N", 0.0, 0.0, 0.1848], ["N", 0.1667, 0.3333, 0.1848], ["N", 0.3333, 0.6667, 0.1848], ["N", 0.3333, 0.1667, 0.1848], ["N", 0.5, 0.5, 0.1848], ["N", 0.6667, 0.8333, 0.1848], ["N", 0.5, 0.0, 0.1848], ["N", 0.6667, 0.3333, 0.1848], ["N", 0.8333, 0.6667, 0.1848], ["N", 0.8333, 0.1667, 0.1848], ["Ga", 0.0, 0.5, 0.2277], ["Ga", 0.1667, 0.8333, 0.2277], ["Ga", 0.0, 0.0, 0.2277], ["Ga", 0.1667, 0.3333, 0.2277], ["Ga", 0.3333, 0.6667, 0.2277], ["Ga", 0.3333, 0.1667, 0.2277], ["Ga", 0.5, 0.5, 0.2277], ["Ga", 0.6667, 0.8333, 0.2277], ["Ga", 0.5, 0.0, 0.2277], ["Ga", 0.6667, 0.3333, 0.2277], ["Ga", 0.8333, 0.6667, 0.2277], ["Ga", 0.8333, 0.1667, 0.2277], ["N", 0.1667, 0.6667, 0.2417], ["N", 0.3333, 1.0, 0.2417], ["N", 0.1667, 0.1667, 0.2417], ["N", 0.3333, 0.5, 0.2417], ["N", 0.5, 0.8333, 0.2417], ["N", 0.5, 0.3333, 0.2417], ["N", 0.6667, 0.6667, 0.2417], ["N", 0.8333, 1.0, 0.2417], ["N", 0.6667, 0.1667, 0.2417], ["N", 0.8333, 0.5, 0.2417], ["N", 0.0, 0.8333, 0.2417], ["N", 1.0, 0.3333, 0.2417], ["H", 0.3333, 1.0, 0.264], ["H", 0.1667, 0.1667, 0.264], ["H", 0.3333, 0.5, 0.264], ["H", 0.5, 0.8333, 0.264], ["H", 0.6667, 0.6667, 0.264], ["H", 0.6667, 0.1667, 0.264], ["H", 0.8333, 0.5, 0.264], ["H", 0.0, 0.8333, 0.264], ["H", 1.0, 0.3333, 0.264], ["Ti", 0.3935, 0.148, 0.8905], ["O", 0.6349, 0.3786, 0.7523], ["O", 0.6651, 0.605, 0.9037], ["O", 0.4734, 0.466, 0.6565], ["Ta", 0.7889, 0.3536, 0.7418], ["Ti", 0.5418, 0.3576, 0.8198], ["N", 0.683, 0.9801, 0.8516], ["O", 0.6849, 0.3411, 0.9593], ["Ti", 0.054, 0.39, 0.8344], ["N", 0.2998, 0.162, 0.657], ["O", 0.1287, 0.7366, 0.8851], ["N", 0.3756, 0.8385, 0.8395], ["O", 0.2371, 0.2643, 0.7549], ["O", 0.1721, 0.6544, 0.6939], ["Ta", 0.6501, 0.0424, 0.8883], ["O", 0.2152, 0.1675, 0.9109], ["O", 0.9184, 0.1215, 0.7458], ["O", 0.1509, 0.3434, 0.8021], ["O", 0.1997, 0.8535, 0.6535], ["Ta", 0.8338, 0.3512, 0.9373], ["O", 0.3397, 0.7206, 0.9591], ["O", 0.4122, 0.6264, 0.8062], ["N", 0.113, 0.5798, 0.8099], ["N", 0.8316, 0.6546, 0.957], ["Ti", 0.4183, 0.9922, 0.8126], ["N", 0.5225, 0.9372, 0.7887], ["N", 0.9905, 0.5034, 0.7292], ["Ta", 0.9761, 0.6043, 0.6918], ["O", 0.7785, 0.6306, 0.6557], ["Ta", 0.6314, 0.4748, 0.678], ["Ti", 0.374, 0.8738, 0.9388], ["O", 0.5151, 0.4735, 0.9589], ["O", 0.7966, 0.2401, 0.7086], ["O", 0.5294, 0.6786, 0.8573], ["N", 0.0265, 0.0139, 0.7965], ["N", 0.439, 0.376, 0.7899], ["Ta", 0.4368, 0.2957, 0.7503], ["O", 0.223, 0.7649, 0.7537], ["O", 0.208, 0.5141, 0.7564], ["O", 0.5376, 0.1277, 0.8784], ["O", 0.8777, 0.1676, 0.6569], ["O", 0.8989, 0.4098, 0.8398], ["O", 0.7954, 0.9991, 0.9066], ["Ta", 0.9084, 0.1674, 0.6972], ["Ta", 0.3298, 0.3249, 0.9363], ["O", 0.6576, 0.6687, 0.7004], ["O", 0.2417, 0.0342, 0.8621], ["Ta", 0.1877, 0.6897, 0.847], ["O", 0.3514, 0.5322, 0.7019], ["O", 0.5161, 0.1821, 0.8188], ["O", 0.2097, 0.3559, 0.9601], ["O", 0.8547, 0.972, 0.6995], ["O", 0.4624, 0.3587, 0.7078], ["O", 0.2536, 0.946, 0.7947], ["Ta", 0.1744, 0.0008, 0.6785], ["O", 0.0059, 0.8523, 0.9108], ["Ti", 0.9927, 0.7044, 0.9331], ["Ti", 0.0665, 0.8612, 0.7995], ["Ti", 0.8241, 0.8272, 0.6769], ["N", 0.0373, 0.7528, 0.8355], ["Ti", 0.335, 0.477, 0.7831], ["O", 0.9935, 0.4802, 0.9589], ["O", 0.8423, 0.5024, 0.9157], ["O", 0.9676, 0.5257, 0.6551], ["O", 0.6401, 0.3456, 0.6546], ["O", 0.9999, 0.9512, 0.6543], ["O", 0.8384, 0.1776, 0.9608], ["O", 0.7836, 0.2263, 0.9059], ["N", 0.0985, 0.321, 0.7021], ["Ti", 0.68, 0.5135, 0.936], ["Ta", 0.2789, 0.3216, 0.6829], ["O", 0.5026, 0.8971, 0.9083], ["Ti", 0.1741, 0.5017, 0.7155], ["Ta", 0.3705, 0.9246, 0.7384], ["Ta", 0.3535, 0.8325, 0.6756], ["O", 0.683, 0.8578, 0.9621], ["O", 0.9367, 0.9233, 0.8559], ["Ta", 0.7171, 0.0066, 0.7721], ["O", 0.4923, 0.9828, 0.6547], ["N", 0.4481, 0.8296, 0.7139], ["Ta", 0.8671, 0.0232, 0.8333], ["O", 0.4678, 0.3791, 0.8549], ["O", 0.3575, 0.4728, 0.9058], ["O", 0.9851, 0.7789, 0.6949], ["N", 0.3071, 0.1649, 0.9614], ["O", 0.1942, 0.3407, 0.6507], ["N", 0.7188, 0.8779, 0.8042], ["N", 0.1503, 0.8283, 0.9558], ["Ti", 0.0852, 0.593, 0.7675], ["O", 0.8786, 0.1447, 0.7982], ["O", 0.1704, 0.1353, 0.7035], ["Ti", 0.1712, 0.0206, 0.9398], ["Ta", 0.5292, 0.6982, 0.7223], ["O", 0.9829, 0.6975, 0.7795], ["Ta", 0.5408, 0.8085, 0.8238], ["Ti", 0.8996, 0.5375, 0.8141], ["O", 0.4112, 0.1183, 0.752], ["Ta", 0.0723, 0.8767, 0.8703], ["O", 0.4742, 0.5713, 0.7524], ["O", 0.7744, 0.4778, 0.7054], ["O", 0.6627, 0.86, 0.7442], ["O", 0.7219, 0.5034, 0.8192], ["O", 0.4908, 0.3235, 0.9118], ["O", 0.9813, 0.2052, 0.8491], ["Ta", 0.8348, 0.0089, 0.9455], ["O", 0.3506, 0.6926, 0.6524], ["O", 0.4902, 0.0077, 0.9619], ["N", 0.0009, 0.0113, 0.9582], ["O", 0.3225, 0.0037, 0.9157], ["Ta", 0.504, 0.5298, 0.8802], ["N", 0.2912, 0.9492, 0.705], ["O", 0.1741, 0.518, 0.8607], ["Ta", 0.0582, 0.1748, 0.7757], ["O", 0.8833, 0.4314, 0.7793], ["O", 0.7038, 0.1694, 0.7591], ["O", 0.7072, 0.836, 0.6523]]}, "definitions": "The barrier for holes is the channel's valence edge less the insulator's, and that for electrons is the insulator's conduction edge less the channel's. By our own rule, the glass's valence edge passes over one filled level for every 20 anions, which in oxides usually puts it 0.2 to 0.7 eV under the highest, and with nitrogen can put it further. Its conduction edge passes over up to as many empty levels that are spread over fewer than ten atoms.", "run_times": ["r²SCAN and HSE06 on the channel's crystal (4 atoms): 11 s on 16 vCPUs (Intel Xeon).", "melt, quench and vibrations of the glass with PET-MAD, 6 runs (102 atoms): 1,870 to 2,064 s each on 4 vCPUs (AMD EPYC).", "r²SCAN relaxation of the glass in the DFT code, 6 runs (102 atoms): 342 to 1,065 s each on 16 vCPUs (Intel Xeon).", "levels of the glass in the DFT code, once with HSE06 and twice with dielectric-dependent PBE0, 6 runs (102 atoms): 423 to 748 s each on 16 vCPUs (Intel Xeon).", "melt and quench of the insulator on the channel with PET-MAD, 10 runs (284 atoms): 1,243 to 2,596 s each on 16 vCPUs (AMD EPYC).", "r²SCAN relaxation of the stack in the DFT code, 10 runs (374 atoms): 586 to 868 s each on 16 vCPUs (Intel Xeon)."]}